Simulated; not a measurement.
{"material": "amorphous Hf₆₁Zr₂₁La₁₈ oxide", "family": "amorphous high-κ oxides", "design": {"base": "Hf", "second": "Zr", "second_percent": 21, "third": "La", "third_percent": 18, "fourth": null, "fourth_percent": 0, "nitrogen": 0}, "nominal_atomic_percent": {"Hf": 20.96, "La": 6.19, "O": 65.64, "Zr": 7.22}, "method": "One cell of this glass, which learned potentials quenched from the melt and DFT then relaxed. One cell's values scatter about the glass's. Springs kept the hot anions from pairing. So fast a quench leaves more disorder than a real glass has, and the composition may really crystallise or unmix. VASP then calculated the cells in r²SCAN+rVV10 at one k-point, without spin. A cell counts as relaxed if no force is over 0.15 eV/Å. A learned potential proposes how the ions follow a strain or a field, and directions in which it slides are pinned. That can leave one cell's modulus a fifth too high. The moduli are Voigt's averages, an upper bound. Neighbours are counted within 1.32 times the cation's usual distance to its three nearest anions, and their means are over the cations. The mean bond length averages each kind of bond's median. The formation energy is from the elements' crystals and molecules, whose runs had their own cutoff and k-meshes, with no correction. The electrons' responses are plain r²SCAN's. The spectrum is of independent electrons on a finer mesh, with the empty bands raised by HSE06's shift. Tauc's line is fitted where α is 30,000 to 200,000 per cm, and no gap is given where it ends well below the cells' lowest transitions. The index is at 633 nm, from ε∞ in a finite field, with that spectrum's dispersion.", "check_against_measurements": {"summary": "Against measurements on dense films and bulk glasses of oxides and oxynitrides, this method's mean error, and its root-mean-square error in a change, were: density 1% low and 5% (45 cases); Young's modulus 18% low and 21% (29 cases); index 1% high and 3% (34 cases); dielectric constant κ 3% low and 37% (76 cases); Tauc gap 13% low and 23% (31 cases, and 1 with no value). Over amorphous materials of all sorts, they were 1% high and 2% for 50 bond lengths, and 1% high and 13% for 53 coordination numbers. No formation energy or thermal conductivity was compared.", "properties": {"density": {"bar": "met", "least_change_taken_as_resolved": "12%"}, "Young's modulus": {"bar": "missed, with an error in a change of 21% (23% among films), against a bar of 11% and 64% for predicting no change", "least_change_taken_as_resolved": "26%"}, "refractive index": {"bar": "missed, with an error in a change of 4.1% among films, against a bar of 3.5% and 19% for predicting no change", "least_change_taken_as_resolved": "7%"}, "dielectric constant κ": {"bar": "missed, with an error in a change of 37% (45% among films), against a bar of 15% and 90% for predicting no change", "least_change_taken_as_resolved": "57%"}, "Tauc gap": {"bar": "missed, with an error in a change of 23%, against a bar of 9% and 39% for predicting no change", "least_change_taken_as_resolved": "26%"}, "mean bond length": {"bar": "missed, with an error in a change of 2.7% among films, against a bar of 2% and 22% for predicting no change", "least_change_taken_as_resolved": "4%"}, "mean coordination number": {"bar": "missed, with an error in a change of 13% (15% among films), against a bar of 10% and 69% for predicting no change", "least_change_taken_as_resolved": "17%"}}}, "atoms_in_the_cell": {"Hf": 21, "La": 6, "O": 65, "Zr": 7}, "density_g_per_cm3": 8.074, "youngs_modulus_gpa": 135.569, "mean_coordination": 6.588, "mean_bond_length_angstrom": 2.197, "formation_energy_ev_per_atom": -3.744, "static_dielectric_constant": 20.636, "refractive_index": 2.104, "tauc_gap_ev": 5.426, "bulk_modulus_gpa": 128.943, "shear_modulus_gpa": 51.167, "electronic_dielectric_constant": 4.297, "hse06_gap_between_levels_at_gamma_ev": 5.549, "failures": [], "structure_from_the_learned_potential": {"cubic_cell_side_angstrom": 10.901, "positions_angstrom": {"Hf": [[9.359, 6.945, 6.493], [2.951, 9.167, 5.536], [0.054, 9.725, 6.9], [3.799, 5.134, 5.317], [7.04, 5.831, 4.471], [9.234, 1.687, 8.772], [2.27, 3.355, 2.674], [9.575, 3.695, 5.805], [2.717, 10.781, 2.243], [5.932, 0.084, 1.298], [7.654, 6.915, 1.464], [4.711, 8.289, 10.472], [4.599, 5.003, 8.595], [2.091, 10.556, 9.459], [7.969, 9.135, 3.972], [0.852, 4.212, 9.695], [5.328, 0.343, 5.155], [6.67, 3.143, 10.466], [3.401, 2.523, 10.563], [8.575, 5.517, 9.47], [6.556, 2.916, 6.94]], "La": [[8.424, 9.196, 9.181], [2.413, 2.131, 6.748], [4.045, 7.308, 2.659], [9.28, 3.714, 1.719], [0.707, 7.405, 0.294], [9.771, 10.528, 1.168]], "O": [[8.062, 5.437, 2.749], [10.295, 1.686, 1.879], [7.537, 4.408, 5.803], [9.846, 5.175, 7.663], [0.153, 2.567, 8.859], [10.307, 5.227, 10.727], [0.975, 9.798, 2.121], [6.815, 2.523, 1.598], [3.065, 7.516, 0.428], [4.832, 4.033, 10.396], [4.915, 9.096, 5.901], [6.664, 7.629, 3.253], [2.773, 5.253, 3.255], [5.398, 4.916, 3.638], [8.786, 7.353, 10.68], [5.785, 7.247, 0.883], [4.628, 3.833, 6.881], [0.534, 9.514, 10.205], [5.291, 1.412, 10.696], [7.079, 10.45, 5.018], [3.847, 9.646, 9.183], [3.931, 2.771, 1.692], [9.136, 2.76, 4.076], [7.432, 5.136, 0.23], [1.735, 3.556, 0.505], [7.885, 7.0, 8.068], [8.568, 2.448, 7.014], [6.154, 2.257, 4.906], [5.459, 6.244, 5.794], [3.147, 9.28, 3.524], [6.901, 1.833, 8.835], [3.541, 3.156, 4.386], [0.46, 7.304, 5.552], [2.969, 7.077, 4.961], [2.395, 0.711, 0.314], [1.003, 10.066, 5.103], [5.428, 1.138, 7.01], [10.368, 8.038, 7.885], [9.486, 10.775, 7.742], [6.242, 9.842, 10.458], [4.319, 9.775, 1.245], [8.683, 3.33, 9.993], [6.499, 9.565, 7.953], [0.927, 7.179, 2.751], [9.302, 8.165, 2.532], [7.475, 10.139, 2.124], [8.745, 0.455, 10.261], [0.412, 4.065, 3.133], [1.335, 6.149, 9.179], [9.708, 10.559, 3.604], [5.229, 7.011, 8.911], [1.988, 8.675, 7.302], [0.25, 2.349, 5.693], [3.465, 1.278, 8.883], [6.638, 4.423, 8.556], [1.251, 0.249, 7.777], [9.717, 5.567, 4.938], [1.775, 1.436, 3.203], [3.335, 0.273, 5.627], [4.908, 0.71, 3.068], [1.721, 4.87, 5.919], [9.553, 8.876, 5.407], [7.59, 7.515, 5.587], [2.769, 3.818, 8.955], [3.459, 6.092, 7.33]], "Zr": [[6.028, 7.794, 7.065], [10.634, 1.422, 3.885], [1.599, 6.667, 7.271], [5.388, 0.25, 8.858], [0.094, 8.787, 3.754], [0.926, 5.768, 4.183], [5.41, 2.902, 3.161]]}}, "structure_relaxed_by_dft": {"cubic_cell_side_angstrom": 10.879, "positions_angstrom": {"Hf": [[9.336, 6.928, 6.483], [2.953, 9.146, 5.514], [0.054, 9.717, 6.872], [3.795, 5.117, 5.316], [7.021, 5.826, 4.465], [9.212, 1.692, 8.749], [2.255, 3.335, 2.662], [9.552, 3.672, 5.772], [2.724, 10.749, 2.229], [5.935, 0.098, 1.29], [7.648, 6.891, 1.465], [4.702, 8.285, 10.455], [4.597, 5.007, 8.581], [2.081, 10.555, 9.423], [7.956, 9.119, 3.969], [0.847, 4.208, 9.69], [5.325, 0.341, 5.138], [6.652, 3.145, 10.451], [3.39, 2.526, 10.546], [8.546, 5.509, 9.446], [6.538, 2.915, 6.92]], "La": [[8.404, 9.191, 9.15], [2.418, 2.146, 6.727], [4.037, 7.257, 2.64], [9.252, 3.682, 1.71], [0.691, 7.399, 0.286], [9.74, 10.493, 1.156]], "O": [[8.043, 5.403, 2.754], [10.289, 1.658, 1.872], [7.522, 4.397, 5.787], [9.842, 5.173, 7.669], [0.161, 2.546, 8.869], [10.288, 5.204, 10.743], [0.979, 9.764, 2.096], [6.813, 2.503, 1.594], [3.055, 7.502, 0.427], [4.827, 4.032, 10.373], [4.919, 9.07, 5.847], [6.654, 7.6, 3.247], [2.764, 5.224, 3.262], [5.369, 4.927, 3.637], [8.771, 7.346, 10.65], [5.783, 7.241, 0.878], [4.612, 3.825, 6.877], [0.515, 9.518, 10.164], [5.266, 1.417, 10.679], [7.089, 10.434, 5.029], [3.83, 9.633, 9.163], [3.933, 2.777, 1.689], [9.105, 2.725, 4.065], [7.409, 5.124, 0.239], [1.728, 3.551, 0.527], [7.86, 6.988, 8.042], [8.547, 2.453, 7.003], [6.153, 2.254, 4.895], [5.457, 6.215, 5.815], [3.125, 9.233, 3.504], [6.872, 1.842, 8.811], [3.541, 3.137, 4.382], [0.463, 7.289, 5.526], [2.965, 7.05, 4.968], [2.398, 0.714, 0.315], [1.0, 10.046, 5.075], [5.41, 1.136, 6.988], [10.339, 8.037, 7.863], [9.471, 10.774, 7.73], [6.23, 9.832, 10.432], [4.32, 9.758, 1.237], [8.66, 3.342, 9.958], [6.473, 9.556, 7.927], [0.92, 7.135, 2.727], [9.285, 8.126, 2.522], [7.462, 10.102, 2.124], [8.688, 0.482, 10.251], [0.399, 4.029, 3.149], [1.322, 6.151, 9.177], [9.68, 10.512, 3.591], [5.22, 7.008, 8.901], [1.973, 8.669, 7.275], [0.242, 2.326, 5.679], [3.451, 1.291, 8.86], [6.634, 4.435, 8.534], [1.258, 0.263, 7.734], [9.698, 5.555, 4.938], [1.781, 1.417, 3.198], [3.334, 0.265, 5.601], [4.898, 0.704, 3.055], [1.721, 4.847, 5.922], [9.538, 8.851, 5.397], [7.576, 7.507, 5.57], [2.758, 3.831, 8.95], [3.445, 6.091, 7.33]], "Zr": [[6.02, 7.782, 7.049], [10.624, 1.392, 3.877], [1.586, 6.656, 7.262], [5.373, 0.263, 8.837], [0.102, 8.752, 3.73], [0.925, 5.742, 4.178], [5.397, 2.909, 3.163]]}}, "run_times": ["melt and quench on the learned potential PET-MAD-S 1.6 (with VASP's single points, to correct its pressure), 6 runs (96 to 102 atoms): 8,803 to 19,166 s each on 4 vCPUs (AMD EPYC).", "r²SCAN+rVV10 relaxation in VASP, 6 runs (96 to 102 atoms): 482 to 1,611 s each on 16 vCPUs (AMD EPYC, Intel Xeon).", "r²SCAN response to a field in VASP, 4 runs (99 to 102 atoms): 1,453 to 4,541 s each on 16 vCPUs (AMD EPYC, Intel Xeon).", "r²SCAN+rVV10 force constants in VASP, 4 runs (99 to 102 atoms): 675 to 1,550 s each on 16 vCPUs (AMD EPYC, Intel Xeon).", "r²SCAN+rVV10 elastic constants in VASP, 6 runs (96 to 102 atoms): 1,428 to 2,042 s each on 16 vCPUs (AMD EPYC, Intel Xeon).", "HSE06 levels in VASP, 4 runs (99 to 102 atoms): 237 to 501 s each on 16 vCPUs (AMD EPYC, Intel Xeon).", "r²SCAN optical spectrum in VASP, 4 runs (99 to 102 atoms): 727 to 1,481 s each on 16 vCPUs (AMD EPYC)."]}